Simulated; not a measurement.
{"formula": "CsI", "space_group": "Pm-3m", "property": "sound speeds, the Debye temperature, and rough estimates of the thermal conductivity", "method": {"name": "Christoffel's equation for sound, starting from the crystal as relaxed in r²SCAN", "program": "VASP 6.6.1", "run_in": "r²SCAN", "by_quantity": ["Debye temperature, longitudinal speed of sound, transverse speed of sound: r²SCAN, from the elastic constants"], "in_general": "The elastic constants, from strained cells in the ground state's own method, give the speeds and the Debye temperature. Cahill's model gives the conductivity of a glass, and Slack's formula a rough one for the crystal, with no scattering calculated and the anharmonicity guessed from Poisson's ratio. In our test on 51 measured crystals, with r²SCAN's elastic constants, Slack's was typically off by a factor of 2.6, either way. The ground state's own program gives the stresses. Our own scripts fit the elastic constants to them, and apply the published formulas."}, "values": {"longitudinal_sound_speed_of_a_polycrystal_in_km/s": 2.24, "shear_sound_speed_of_a_polycrystal_in_km/s": 1.3, "Debye_mean_of_the_sound_speeds_in_km/s": 1.44, "highest_sound_speed_in_any_direction_in_km/s": 2.34, "lowest_sound_speed_in_any_direction_in_km/s": 1.22, "acoustic_impedance_of_a_polycrystal_in_MRayl": 9.9, "Debye_temperature_from_the_elastic_constants_in_K": 117, "least_lattice_thermal_conductivity_at_300_K_by_Cahill's_model_in_W/(m_K)": 0.2, "lattice_thermal_conductivity_at_300_K_by_Slack's_formula_in_W/(m_K)": 2.4}, "structure": {"cell": {"a": 4.611}, "sites": [["Cs", "1a", 0, 0, 0], ["I", "1b", 0.5, 0.5, 0.5]], "relaxed_in": "r²SCAN", "starting_structure": "a measured one from the Crystallography Open Database"}, "notes_on_the_results": {"notes": ["Sound, from the elastic constants by VASP's r²SCAN: in a polycrystal 2.24 km/s lengthwise and 1.30 in shear, from a bulk modulus of 12.2 GPa, a shear modulus of 7.5 GPa and a density of 4.40 g/cm³. Its acoustic impedance is 9.9 MRayl.", "The three waves' speeds in km/s are 2.34, 1.22 and 1.22 along a. Over all directions they range from 1.22 to 2.34.", "Debye temperature: 117 K, from a mean speed of 1.44 km/s, which is over the single crystal's directions and weights the slowest waves most.", "Cahill's model gives 0.20 W/(m K) at 300 K for the conductivity that its lattice would have as a glass, which is roughly the least that it could have.", "Slack's formula gives 2.4 W/(m K) at 300 K, for 2 atoms in the primitive cell and a Grüneisen parameter of 1.48, which is only guessed from Poisson's ratio, 0.25. No scattering of phonons was calculated."]}, "run_times": {"this_calculation": ["The learned potential PET-OMat, finite-difference Hessian to precondition DFT's relaxation, 2 runs (2 atoms): 1 s each on 4 vCPUs.", "VASP, r²SCAN relaxation in a fixed cell for the elastic constants, 2 runs (2 atoms, 256 k-points, 1 step): 46 to 51 s each on 4 vCPUs (Intel Xeon).", "Together these used 6.6 vCPU-minutes."]}}